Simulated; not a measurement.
{"formula": "KSrNpBr6", "space_group": "P-31c", "property": "relaxed structure and formation energy", "method": {"name": "r²SCAN+U (U = 1 eV on Np)", "program": "dft", "known_error": "On 18 oxides and halides of Np and Pu in our tests, each left out of the fit of its elements' energies, it missed measured formation enthalpies by 0.04 eV per atom on average, but, partly against estimated enthalpies, it put some halides 0.05 to 0.27 too low."}, "notes": ["A learned potential took the relaxation's first steps, and DFT finished it. No distortion of lower symmetry was looked for, except any that an order of spins or orbitals brings, so the crystal may be unstable against one.", "The values with spin–orbit coupling rest on a further run, with no atom moved and the spins started along c. All the others leave it out.", "The hull is built from a list of measured and predicted phases of these elements, in the same method. Most of those were relaxed by a learned potential and then loosely by DFT, which in a few left the potential's cell as it was.", "The energies of the metals with a U, and of O₂, F₂ and Cl₂, each have a shift that is fitted to measured formation enthalpies.", "In our tests on halides, partly against estimated enthalpies, the method favoured trivalent Np too much, by up to 0.25 eV per atom, which bears on the energy above the hull.", "Our list of phases has no other structure of this formula, so none was compared.", "The moments on neptunium are the spins alone, without the orbital moment, which opposes the spin and is usually as large or larger. The real moments on neptunium, and their order, may be quite different, or they may vanish.", "Neptunium has no stable isotope, so this crystal is radioactive.", "The formation energy isn't corrected for spin–orbit coupling.", "In our tests on NpO₂ and PuO₂, the gap in r²SCAN+U was 0.9 to 1.4 eV too narrow (against the measured gaps in McCleskey et al., J. Appl. Phys. 113, 013515, 2013).", "With spin–orbit coupling a gap in r²SCAN+U is usually too narrow, so it needn't be nearer the real one than the gap without.", "r²SCAN+U can choose the wrong magnetic order, or give one to a crystal that really has none."], "caution": "Some of these results are doubtful; see the notes after them.", "values": {"formation_energy_eV_per_atom": -2.108, "energy_above_hull_meV_per_atom": 37, "band_gap_eV": 2.86, "gap_is_direct": false, "least_direct_gap_eV": 2.88, "density_g_per_cm3": 3.9, "volume_Å3_per_atom": 39.9, "magnetic_order": "ferromagnetic", "kind_of_order_is_decided_in_this_method": false, "net_moment_μB_per_formula_unit": 4.0, "band_gap_with_spin_orbit_eV": 2.72, "dimensions_of_bonding": 3, "is_polar": false, "nearest_neighbours_Å": {"Np–Br": 2.92, "Sr–Br": 3.05, "K–Br": 3.32}, "neighbours": {"K": "6 Br at 3.32 Å [KBr₆ octahedron, angles 86 to 94°]", "Sr": "6 Br at 3.05 Å [SrBr₆ octahedron, angles 80 to 94°]", "Np": "6 Br at 2.92 Å [NpBr₆ octahedron, angles 84 to 92°]", "Br": "1 Np at 2.92 Å, 1 Sr at 3.05 Å and 1 K at 3.32 Å"}, "lowest_mixture_of_other_formulas": [{"formula": "K2NpBr5", "space_group": "Pnma", "share_of_atoms": 0.444, "formation_energy_eV_per_atom": -2.023, "structure_is_by_analogy": true}, {"formula": "SrBr2", "space_group": "Pnma", "share_of_atoms": 0.333, "formation_energy_eV_per_atom": -2.42, "structure_is_from": "the Materials Project"}, {"formula": "NpBr3", "space_group": "P6_3/m", "share_of_atoms": 0.222, "formation_energy_eV_per_atom": -1.975, "structure_is_from": "the Materials Project"}], "energy_above_that_mixture_meV_per_atom": 37}, "structure": {"cell": {"a": 7.791, "c": 13.662}, "sites": [["K", "2b", 0, 0, 0], ["Sr", "2c", "1/3", "2/3", 0.25], ["Np", "2d", "2/3", "1/3", 0.25], ["Br", "12i", 0.0129, 0.3655, 0.6311]], "relaxed_in": "r²SCAN+U (U = 1 eV on Np)", "before_relaxation": {"source": "a calculated one from the Alexandria database", "space_group": "P-31c", "cell": {"a": 7.79, "c": 14.109}, "sites": [["K", "2b", 0, 0, 0], ["Sr", "2c", "1/3", "2/3", 0.25], ["Np", "2d", "2/3", "1/3", 0.25], ["Br", "12i", 0.0162, 0.3702, 0.6334]]}}, "notes_on_the_results": {"notes": ["Through its 6 Br, Sr shares edges with 3 Np. Through its 6 Br, Np shares edges with 3 Sr. That count leaves out K.", "The formation energy is relative to bcc K, fcc Sr (ferromagnetic in r²SCAN, unlike the real metal; the moments lower that metal by about 8 meV per Sr atom), Np's fitted energy and solid Br₂.", "The magnetic order is undecided, since the lowest states are too close to rank with confidence. The spins lie 7.8 Å or more apart and hardly couple, so they would be paramagnetic at all but the lowest temperatures.", "Occupations of the f shells' natural orbitals, out of 1 for each spin, with U = 1 eV on Np: Np, majority 1.00 × 4, 0.04, 0.02 × 2 and minority 0.04, 0.03 × 2, 0.01 × 3, 0.00. These 5f orbitals are found without spin–orbit coupling, which would mix them, so the real states are combinations of them.", "The electrons with a U may settle in several states, and this is the lowest that a search found in this cell.", "The band gap is indirect, from Γ to M. Both edges of the gap belong to the majority spin. The least direct gap within one spin lies at Γ."]}, "run_times": {"relaxation_and_ground_state": ["The learned potential PET-OMat, first guess at the structure, which DFT may not use (18 atoms): 8 s on 4 vCPUs (AMD EPYC).", "r²SCAN+U single point, 7 runs (18 atoms, spin-polarised): from 49 s (12 k-points, light settings) to 1.7 min (18 k-points) on 4 vCPUs (Intel Xeon), summing to 8.0 min.", "r²SCAN+U single point, 4 runs (36 atoms, spin-polarised, light settings): from 9 s (9 k-points) to 82 s (16 k-points) on 16 vCPUs, summing to 3.0 min.", "r²SCAN+U search for the lowest filling of the orbitals, 2 runs (18 atoms, spin-polarised, light settings): 25 s (4 k-points) and 40 s (2×2×2 k-mesh) on 4 vCPUs (Intel Xeon).", "r²SCAN+U relaxation, 3 runs (18 atoms, spin-polarised): from 32 s (75 k-points, 2 steps) to 2.2 min (18 k-points, 8 steps) on 16 vCPUs, summing to 4.0 min.", "r²SCAN+U single point with band energies, 3 runs (18 atoms, spin-polarised): from 28 s (75 k-points, bands at 20 k-points) to 58 s (75 k-points, bands at 30 k-points) on 16 vCPUs, summing to 2.0 min.", "r²SCAN+U+SOC single point with band energies, 2 runs (18 atoms, 12 k-points): 2.5 min (bands at 11 k-points) and 12 min (with a search for the band edges over many further k-points) on 16 vCPUs (Intel Xeon).", "Together these used 7.0 vCPU-hours."]}}